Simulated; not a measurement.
{"title": "Diffusion of Ni through RuTi, by Ru vacancies", "series": ["Guests in RuTi, on the Ru site", "Ni in intermetallic compounds, on a host atom's site"], "method": "Plane-wave PAW DFT in our DFT code, in a neutral periodic cell of the ideal crystal, of fixed size, at 0 K, with no zero-point energy or spin–orbit coupling. The learned potential PET-OMat-S 1.0 proposed starting structures, and gives none of the values. r²SCAN relaxed them with quicker settings: a 2×2×2 k-mesh, a smearing of 0.2 eV, coarser grids, larger cores for a host's late metals, and plane waves that fade out around 390 eV. r²SCAN's energies are single points at those structures, on a 5×5×5 mesh (interpolated from a coarser one) with that cutoff at 510 eV and a search for lower electronic and magnetic states, and are extrapolated from a smearing of 0.1 eV to none. PBEsol, RPBE and optB86b-vdW gave single points on the coarse mesh, with spin only where r²SCAN has moments and with those structures stretched to each one's own lattice, and take r²SCAN's correction for the mesh.", "search": "The potential found 7 forms and tried 27 paths between them. r²SCAN then made 6 relaxations, screened the saddles that could matter by single points, and made 3 climbing-image elastic bands, from bent starts. No saddle's vibrations were calculated. The search allows one vacancy, within 5.6 Å of the guest, and at most one host atom on a wrong site, so it leaves out clusters of vacancies. This is diffusion through the perfect lattice, while in a real film grain boundaries are often much faster.", "definitions": "The migration barrier is the highest saddle of the lowest path found on which the guest can travel without end, over the defect's lowest form. The pair has to travel as a whole, so the vacancy must also get round the guest, or leave it and come back. A binding energy is positive where the two attract. The activation energies are the highest saddle over the lone guest on its site, with and without the cost of making the vacancy, and hold at low temperature while few guests are paired. But where a vacancy costs less than the binding energy, most guests on these sites are paired in equilibrium, so the one with equilibrium vacancies counts from the pair, and equals the migration barrier. Clusters aren't allowed for. A guest that prefers another sort of site has to pay that difference too. A removed host atom goes to a reservoir at either of two limits. Each is where the host meets that pure element (hexagonal close-packed Ru; hexagonal close-packed Ti) or, if that comes first, where the other element's vacancies cost nothing. Each method has its own limits, which are named as in r²SCAN. These are outer bounds, which ignore antisites, the host's other compounds and any that the guest would form. A relaxation volume is by how much the defect would swell a free crystal, and directions are on the conventional cell's three axes.", "known_errors": "Against measurements, the main method's activation energies with equilibrium vacancies, taken at a pure element's chemical potential or midway between the two and not at these records' narrower limits, were 51% off on average (2.25 eV, and at worst 101% too high, for Mo in MoSi₂) for 10 cases in TiC, ZrC, NbC, NiAl, MoSi₂, TiSi₂, CoSi₂ and TiN, and 9 were too high. That misses our mark for the values. The other functionals erred alike. The cell's size and the search's limits explain a part. The rest, which wasn't tested, is probably that real samples are off stoichiometry, and diffuse by clusters of defects or along boundaries. So diffusion in a real film may be many decades faster. The barrier wasn't checked apart from the other terms. In tests, a final mesh 1.6 times as dense moved 9 barriers by 0.01 eV on average (0.4% of their size, and 0.03 eV at most), and 21 vacancies' formation energies by 0.03 eV on average (1.4% of their size, and 0.13 eV at most). Cells of twice the size moved 14 barriers by 0.09 eV on average (3.0% of their size, and 0.39 eV at most), and 12 vacancies' formation energies by 0.07 eV on average (2.3% of their size, and 0.29 eV at most). VASP in our DFT code's place moved 7 barriers by 0.01 eV on average (0.3% of their size, and 0.02 eV at most), and 4 vacancies' formation energies by 0.01 eV on average (0.3% of their size, and 0.02 eV at most). The search can miss a lower path or form. Of 53 routes that a test searched again, twice as hard and with other potentials, 4 ended with a saddle or a resting form over 0.1 eV lower, and 2 with one that much higher, by up to 23% of the barrier. Binding energies are less sure in proportion. The denser mesh moved 7 of them by 0.03 eV on average (9% of their size, and 0.06 eV at most), and the larger cells moved 10 by 0.04 eV (10%, and 0.14 eV at most).", "doubts": ["Some of these results are doubtful; see the notes after them."], "host": {"name": "RuTi", "structure": "CsCl type", "space_group": "Pm-3m (221)", "r²SCAN lattice constants, Å": [3.066, 3.066, 3.066], "r²SCAN bulk modulus, GPa": 229, "supercell": "108 sites, at least 13.01 Å from their images", "formation energy, eV per atom": {"r²SCAN": -0.85, "PBEsol": -0.75, "RPBE": -0.74, "optB86b-vdW": -0.76}, "r²SCAN mean Bader charges, e": {"Ru": -1.45, "Ti": 1.45}, "r²SCAN chemical potentials, in eV from the pure elements'": {"Ru-rich": {"Ru": 0.0, "Ti": -1.7}, "Ti-rich": {"Ru": -1.7, "Ti": 0.0}}}, "values": {"migration barrier, eV": {"r²SCAN": 4.11, "PBEsol": 3.99, "RPBE": 3.74, "optB86b-vdW": 3.86}, "vacancy's formation energy, eV": {"against pure Ru": {"r²SCAN": 2.89, "PBEsol": 2.72, "RPBE": 2.51, "optB86b-vdW": 2.67}, "Ru-rich": {"r²SCAN": 2.89, "PBEsol": 2.72, "RPBE": 2.51, "optB86b-vdW": 2.67}, "Ti-rich": {"r²SCAN": 1.19, "PBEsol": 1.21, "RPBE": 1.03, "optB86b-vdW": 1.14}}, "activation energy with equilibrium vacancies, eV": {"Ru-rich": {"r²SCAN": 6.96, "PBEsol": 6.6, "RPBE": 6.16, "optB86b-vdW": 6.44}, "Ti-rich": {"r²SCAN": 5.26, "PBEsol": 5.09, "RPBE": 4.68, "optB86b-vdW": 4.91}}, "binding energy of the lowest pair, eV": {"r²SCAN": 0.04, "PBEsol": 0.12, "RPBE": 0.09, "optB86b-vdW": 0.08}, "activation energy at a fixed concentration of vacancies, eV": {"r²SCAN": 4.07, "PBEsol": 3.88, "RPBE": 3.65, "optB86b-vdW": 3.77}, "r²SCAN binding energy of a pair 5.31 Å apart, eV": 0.02, "the path's highest hop that moves the guest": {"in which": "the guest moves 3.14 Å", "its top over the lowest pair, eV": {"r²SCAN": 3.54, "PBEsol": 3.36, "RPBE": 3.14, "optB86b-vdW": 3.2}}, "directions": "That barrier is for travel in all three dimensions.", "agreement": "r²SCAN, PBEsol, RPBE and optB86b-vdW put the migration barrier from 3.74 to 4.11 eV, a spread of 9% of r²SCAN's value."}, "rates": {"about": "Each is log₁₀ of a rate in s⁻¹, as ν exp(−E/kT) with that functional's energy. ν is 4.6 THz, the frequency in a sine-shaped well of the limiting hop's r²SCAN height, length and mass. That leaves out the entropy and the number of equivalent hops, which can add two or more decades, and an error of 0.1 eV is 0.75 decades at 400 °C.", "one pair's passages over the highest saddle": {"100 °C": {"r²SCAN": -42.9, "PBEsol": -41.3, "RPBE": -37.9, "optB86b-vdW": -39.4}, "400 °C": {"r²SCAN": -18.1, "PBEsol": -17.2, "RPBE": -15.3, "optB86b-vdW": -16.2}, "800 °C": {"r²SCAN": -6.7, "PBEsol": -6.1, "RPBE": -4.9, "optB86b-vdW": -5.5}}}, "the lowest form, in r²SCAN": {"form": "The guest is on a site of Ru, 0.04 Å from its centre. Empty site: Ru (3.1 Å from the guest).", "guest's nearest atoms' distances, Å": {"Ti": [2.63, 2.63, 2.63, 2.63, 2.66, 2.66, 2.66, 2.66], "Ru": [3.01, 3.05, 3.05, 3.05, 3.05]}, "guest's Bader charge, e": -1.21, "guest's Bader volume, Å³": 17.6, "guest's moment, μB": 0.62, "relaxation volume, Å³": -5.4, "atoms around the guest (x y z from it, Å)": "Ti 1.53 1.53 -1.49; Ti 1.53 -1.53 -1.49; Ti -1.53 -1.53 -1.49; Ti -1.53 1.53 -1.49; Ti -1.50 -1.50 1.61; Ti 1.50 -1.50 1.61; Ti -1.50 1.50 1.61; Ti 1.50 1.50 1.61; Ru 0.00 0.00 -3.01; Ru 0.00 -3.05 0.04; Ru 3.05 0.00 0.04; Ru 0.00 3.05 0.04; Ru -3.05 0.00 0.04"}, "the highest saddle, in r²SCAN": {"on a hop in which": "an atom of Ru moves 3.08 Å", "that atom's nearest atoms' distances, Å": {"Ti": [2.32, 2.32, 2.34, 2.34]}, "guest's nearest atoms' distances, Å": {"Ti": [2.57, 2.57, 2.62, 2.62, 2.68, 2.68, 2.72, 2.72], "Ru": [2.94, 3.0, 3.07, 3.07, 3.08]}, "guest's Bader charge, e": -1.08, "guest's Bader volume, Å³": 16.5, "guest's moment, μB": 0.51, "relaxation volume, Å³": -0.4, "atoms around the guest (x y z from it, Å)": "Ti 1.51 1.53 -1.41; Ti 1.51 -1.53 -1.41; Ti -1.56 1.53 -1.44; Ti -1.56 -1.53 -1.44; Ti 1.44 1.49 1.70; Ti 1.44 -1.49 1.70; Ti -1.55 1.62 1.54; Ti -1.55 -1.62 1.54; Ru -0.03 0.00 -2.94; Ru 3.00 0.00 0.14; Ru -0.03 3.07 0.11; Ru -0.03 -3.07 0.11; Ru -3.08 0.00 0.10"}, "path": {"about": "Energies here are r²SCAN's with the quicker settings, over form A, which is the lowest with the final ones. These hops can be repeated without end, and each round advances the guest by 1.77 Å along [1 -1 -1] on average.", "forms": {"A": {"energy, eV": 0.0, "form": "The guest is on a site of Ru, 0.04 Å from its centre. Empty site: Ru (3.1 Å from the guest)."}, "B": {"energy, eV": 0.04, "form": "The guest is on a site of Ru, 0.0 Å from its centre. Empty site: Ru (4.3 Å from the guest)."}}, "hops": [{"from": "A", "to": "B", "in which": "an atom of Ru moves 3.08 Å", "top, eV": 4.13}, {"from": "B", "to": "A", "in which": "an atom of Ru moves 3.08 Å", "top, eV": 4.13}, {"from": "A", "to": "A", "in which": "the guest moves 3.14 Å", "top, eV": 3.57}]}, "notes_on_the_results": {"doubts": ["A host atom's hop limits the path, and atoms can take wrong sites well under its top. Cycles with two host atoms on wrong sites weren't tried, so the barrier is an upper bound."]}, "run_times": ["r²SCAN relaxation of the perfect supercell, in our DFT code (108 atoms): 68 s on 16 vCPUs (AMD EPYC).", "r²SCAN single points at the full cutoff, on the fine mesh with a search for lower electronic states, and on the coarse mesh, in our DFT code, 3 runs (107 to 108 atoms): 688 to 1,272 s each on 32 vCPUs (AMD EPYC, Intel Xeon).", "single points in PBEsol, RPBE, optB86b-vdW, in our DFT code, 4 runs (107 to 108 atoms): 341 to 6,098 s each on 8 vCPUs (AMD EPYC, Intel Xeon).", "relaxations of a reference crystal or molecule in each functional, in our DFT code, 8 runs (1 to 2 atoms): 7 to 21 s each on 8 vCPUs (AMD EPYC).", "a search for forms and paths with the learned potential PET-OMat-S 1.0, which only proposes structures (107 atoms): 256 s on 8 vCPUs (Intel Xeon).", "a stretch of the search for the lowest path, which is many r²SCAN relaxations and elastic bands, in our DFT code, 2 runs (107 atoms): 1,843 to 4,303 s each on 16 vCPUs (AMD EPYC).", "r²SCAN single points at the full cutoff, on the fine mesh with a search for lower electronic states, and on the coarse mesh, in our DFT code, 4 runs (107 to 108 atoms): 1,188 to 2,289 s each on 16 vCPUs (AMD EPYC, Intel Xeon).", "a search for single sites' forms with the learned potential PET-OMat-S 1.0, which only proposes structures, 2 runs (107 to 108 atoms): 34 to 382 s each on 4 vCPUs (AMD EPYC, Intel Xeon).", "r²SCAN relaxations of one site, in our DFT code, 2 runs (107 to 108 atoms): 60 to 463 s each on 8 vCPUs (AMD EPYC, Intel Xeon)."]}